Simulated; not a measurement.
{"formula": "PtI3", "space_group": "C2/c", "property": "point defect", "of": {"defect": "Se on I's site", "site": ["I", "8f", 0.1443, 0.0992, 0.1229]}, "method": {"name": "HSE06 supercell at one k-point, with the atoms held where r²SCAN+rVV10 left them after a search in PBEsol, and corrected for its size", "program": "VASP 6.6.1, with our DFT code for the band gap and the permittivities, and pydefect 0.10.1 for the correction"}, "notes": ["Only the nearest neighbours are listed, so longer bonds may be left out."], "caution": "Some of these results are doubtful; see the notes after them.", "structure": {"cell": {"a": 6.737, "b": 12.034, "c": 13.333, "beta": 100.94}, "sites": [["Pt", "4c", 0.25, 0.25, 0], ["Pt", "4e", 0, 0.595, 0.25], ["I", "8f", 0.1075, 0.246, 0.6208], ["I", "8f", 0.1314, 0.4348, 0.1382], ["I", "8f", 0.1443, 0.0992, 0.1229]], "relaxed_in": "r²SCAN+rVV10", "starting_structure": "a calculated one from the Materials Project"}, "values": {"host_band_gap_eV": 1.0, "stable_charges": [0, -1], "transition_levels": [{"charges": "0/-1", "above_valence_band_eV": 0.7, "below_conduction_band_eV": 0.31}]}, "ground_state": {"method": "r²SCAN+rVV10", "program": "our DFT code", "energy_above_hull_meV_per_atom": 0, "magnetic_order": "none"}, "notes_on_the_results": {"notes": ["Charges from +1 to −1 were calculated, in a supercell of 48 atoms whose images lie 11.8 Å apart. There, at one mean-value k-point, away from Γ, VASP relaxed ten defect structures with PBEsol, and then, with r²SCAN+rVV10, the best at each charge that the defect held. A relaxation stops, often at its first step in the second functional, once it is predicted to gain under 4 meV more in the first or 8 meV in the second, and that gain is counted. One that runs out of steps may have up to 50 meV left. The size correction (after Kumagai and Oba) uses a static permittivity of 10 to 24 by axis, from our DFT code's perturbation theory with r²SCAN. That functional gives this crystal a direct gap of only 0.47 eV, so the permittivity is a rough one, from a coarse k-mesh that avoids the points of high symmetry. Of three sites it is on the one that is lowest at a charge of −1, by 0.15 and 0.91 eV in PBEsol. Its other charges were started only there, and on another site its levels may differ.", "VASP then ran HSE06 on two of the defect's structures and on the perfect cell, with the atoms held. Those are the states that were stable in r²SCAN or might become so, and the hybrid hasn't tested any other charge. The valence-band top is the perfect cell's highest level, moved by r²SCAN's step from its k-point to the true top, and the gap of 1.0 eV is HSE06's by our DFT code. These values leave out spin–orbit coupling, which narrows the ground state's gap by 0.05 eV.", "As the Fermi level rises through the gap, the defect's charge goes from 0 to −1. (0/−1) lies 0.70 eV above the valence-band top and 0.31 eV below the conduction-band bottom. No positive state was found to be stable in the gap.", "Counting from the valence-band top, the study from r²SCAN+rVV10's energies, in the same gap, has (0/−1) at 0.72 eV.", "At a charge of −1, it has 2 Pt at 2.42 to 2.47 Å, where I had 2 Pt at 2.63 to 2.66 Å. At a charge of 0, with one unpaired electron and 64% of the atoms' spin on one Se, it has 2 Pt at 2.39 to 2.43 Å, where I had 2 Pt at 2.63 to 2.66 Å, and lies 0.3 Å off the site.", "The remaining notes are on the crystal's structure and ground state.", "The ground state's band edges weren't searched for again with spin–orbit coupling, so its gap with that may be too wide.", "In r²SCAN+rVV10, a gap as narrow as this crystal's is often half the real one, or less."], "on_the_method": {"known_error": "Only two deep acceptors' levels were checked, which were 0.06 and 0.13 eV deeper than measured."}}, "run_times": {"this_property": ["Our DFT code, r²SCAN single point (16 atoms, 24 k-points): 19 s on 4 vCPUs (AMD EPYC).", "Our DFT code, r²SCAN single point (16 atoms, 80 k-points): 18 s on 16 vCPUs (AMD EPYC).", "Our DFT code, r²SCAN single point with band energies, 2 runs (16 atoms, 50 k-points): 17 s (bands at 30 k-points) and 24 s (bands at 75 k-points) on 16 vCPUs (AMD EPYC).", "Our DFT code, r²SCAN single point with band energies (16 atoms, 45 k-points, bands at 4 k-points): 29 s on 4 vCPUs (Intel Xeon).", "Our DFT code, HSE06 single point with band energies (16 atoms, 30 k-points, bands at 10 k-points): 8.9 min on 32 vCPUs (Intel Xeon).", "Our DFT code, r²SCAN DFPT permittivity and Born charges with their ground state (16 atoms, 24 k-points): 7.6 min on 16 vCPUs (AMD EPYC).", "Our DFT code, r²SCAN DFPT Γ-point phonons with their ground state (16 atoms, 24 k-points): 2.6 min on 16 vCPUs (Intel Xeon).", "pydefect, finite-size charge corrections, 11 runs: 2 to 3 s each on 4 vCPUs (AMD EPYC), summing to 23 s.", "Its runs, timed or not, include those on the perfect crystal, and the semilocal search for the defect's structures."]}}